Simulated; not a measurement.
{"formula": "RhGa3", "space_group": "P4_2/mnm", "property": "relaxed structure and ground state", "method": {"name": "LDA", "program": "dft", "in_general": "The crystal is relaxed with density functional theory in a plane-wave PAW code, using LDA, the local density approximation, with spin. DFT starts from a learned potential's guess (PET-MAD or PET-OMat) where that lies near the starting structure, and from the starting structure too where the guess goes far. A few collinear magnetic orders are tried wherever a moment survives, and the relaxation keeps the starting symmetry unless such an order lowers it. All this is at 0 K, for perfectly ordered crystals, without zero-point energy, spin–orbit coupling, a Hubbard U or long-range dispersion forces.", "caveats": ["Its PAW files were made for PBE, and in tests two programs' LDA formation energies typically differed by 0.01 eV per atom, and by 0.02 in oxides."]}, "values": {"volume_Å3_per_atom": 16.62, "density_g_per_cm3": 7.79, "formation_energy_eV_per_atom": -0.431, "band_gap_eV": 0.0, "magnetic_order": "none"}, "structure": {"cell": {"a": 6.402, "c": 6.49}, "sites": [["Rh", "4f", 0.1582, 0.1582, 0], ["Ga", "4c", 0, 0.5, 0], ["Ga", "8j", 0.3553, 0.3553, 0.25]], "relaxed_in": "LDA", "starting_structure": "a calculated one from the Materials Project", "before_relaxation": {"space_group": "P4_2/mnm", "cell": {"a": 6.484, "c": 6.594}, "sites": [["Rh", "4f", 0.1601, 0.1601, 0], ["Ga", "4c", 0, 0.5, 0], ["Ga", "8j", 0.3571, 0.3571, 0.2493]]}}, "notes_on_the_results": {"notes": ["Relaxed RhGa₃: space group P4_2/mnm, 16 atoms in the primitive cell, 16.62 Å³ per atom, 7.79 g/cm³", "Neighbours: Rh has 8 Ga (4 at 2.41 and 4 at 2.53 Å) and 1 Rh at 2.86 Å. Ga1 has 2 Rh at 2.41 Å (180° apart) and 8 Ga at 2.94 Å. Ga2 has 3 Rh (1 at 2.41 and 2 at 2.53 Å) and 5 Ga (1 at 2.62 and 4 at 2.94 Å).", "Formation energy: −0.431 eV per atom, from fcc Rh (space group Fm-3m) and α-Ga (space group Cmce).", "Magnetism: no moments survive from a start with parallel spins.", "Band gap (LDA): none, as the valence and conduction bands overlap, by at least 0.58 eV. The density of states at the Fermi level, averaged over about 0.1 eV, is 0.18 per eV per atom."]}, "run_times": {"this_calculation": ["LDA single point, 4 runs (16 atoms): from 6 s (36 k-points, spin-polarised) to 14 s (320 k-points) on 4 vCPUs (AMD EPYC), summing to 37 s.", "LDA relaxation (16 atoms, 150 k-points, 7 steps): 12 s on 16 vCPUs (Intel Xeon).", "LDA single point with band energies, 2 runs (16 atoms, 180 k-points): 20 s (bands at 97 k-points) and 25 s (bands at 284 k-points) on 16 vCPUs (Intel Xeon).", "LDA single point with band energies, 2 runs (16 atoms, 180 k-points): 11 s (bands at 10 k-points) and 12 s (bands at 13 k-points) on 4 vCPUs (AMD EPYC).", "Together these used 19 vCPU-minutes."]}}